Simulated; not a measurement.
{"formula": "Eu2YbWO6", "space_group": "C2/m", "property": "band gap", "method": {"name": "HSE06, without phonons or spin–orbit coupling", "program": "our DFT code", "known_error": "In our tests on three rock-salt chalcogenides of divalent europium, HSE06's gap was 1 to 1.5 eV narrower than the measured one, and we have no test on its other compounds."}, "notes": ["With divalent europium this gap depends on the code: VASP's is usually about 0.3 eV narrower than our DFT code's.", "HSE06 with spin–orbit coupling isn't set up here for magnets.", "Spin–orbit coupling, which is left out, splits a partly filled f shell, and may change this gap markedly.", "An atomic sphere holds only a third to three quarters of a 4d or 5d ion's spin.", "Coordinates of k are in the reciprocal axes of the conventional cell.", "The remaining notes are on the crystal's structure and ground state.", "r²SCAN can make the volume of a compound of divalent Eu 5% too small. r²SCAN binds trivalent Yb too weakly, by about 0.6 eV for each Yb atom beyond its usual error, and divalent YbCl₂ by 0.4, in our tests against measurement. It also puts Yb's filled 4f levels too high, which narrows the gap of a compound of divalent Yb or closes it.", "The magnetic orders were compared without spin–orbit coupling, which is strong on W, and can change which is lowest.", "r²SCAN+U can choose the wrong magnetic order, or give one to a crystal that really has none."], "caution": "Some of these results are doubtful; see the notes after them.", "structure": {"cell": {"a": 9.912, "b": 5.795, "c": 5.849, "beta": 125.43}, "sites": [["Eu", "4i", 0.247, 0, 0.7243], ["Yb", "2a", 0, 0, 0], ["W", "2d", 0, 0.5, 0.5], ["O", "4i", 0.2733, 0, 0.1715], ["O", "8j", 0.0607, 0.2604, 0.3247]], "relaxed_in": "r²SCAN+U (U = 3 eV on W)", "starting_structure": "a calculated one from the Open Quantum Materials Database"}, "values": {"band_gap_eV": 0.88, "gap_type": "direct", "valence_top_at": "zone-boundary point k = (0.5, 0.5, −0.5)", "conduction_bottom_at": "zone-boundary point k = (0.5, 0.5, −0.5)", "least_direct_gap_eV": 0.88, "band_gap_with_spin_orbit_eV": null, "sizes_of_the_largest_moments_within_atomic_spheres_μB": {"Eu": 6.75, "Yb": 0.95, "W": 0.44}}, "ground_state": {"method": "r²SCAN+U", "program": "our DFT code", "energy_above_hull_meV_per_atom": 3, "band_gap_eV": 0.0, "band_gap_with_spin_orbit_eV": 0.0, "magnetic_order": "ferrimagnetic"}, "notes_on_the_results": {"notes": ["Both edges belong to the majority spin.", "HSE06 can hold up moments and open a false gap in a compound of a 4d or 5d metal that is really a metal, as many ruthenates and molybdates are.", "The structure was relaxed as a metal's, since r²SCAN+U leaves it no gap.", "The remaining notes are on the crystal's structure and ground state.", "The crystal's relaxation began in space group P-1 with 10 atoms in the primitive cell, and ended within 0.03 Å of the higher symmetry of space group C2/m.", "The lowest calculated mixture of competing phases rests on the fitted energy of W, with which that metal's compounds are usually off by 0.1 eV for each of its atoms, and seldom by over 0.3. Alloys and other metal-rich compounds of W are left out in r²SCAN+U, and one of them might lower the mixture.", "r²SCAN puts europium's filled 4f states too high, which often closes a gap, and then makes its magnetic order unreliable. In that functional the crystal's electrons nearly fill whole bands, so the real one may well be a semiconductor.", "Spin–orbit coupling takes the ground state's density of states at the Fermi level from 1.05 to 1.41 per eV per atom. So large a change may come from a sharp peak, and is then unreliable."]}, "run_times": {"this_property": ["Our DFT code, HSE06 single point with band energies, 3 runs (10 atoms, 5×5×5 k-mesh, spin-polarised): from 46 min (bands at 7 k-points) to 76 min (bands at 18 k-points) on 16 vCPUs (Intel Xeon), summing to 3.3 h.", "Our DFT code, PBEsol+U single point, 2 runs (10 atoms, 3×3×3 k-mesh, spin-polarised): 38 to 53 s each on 4 vCPUs (Intel Xeon).", "Our DFT code, PBEsol+U search for the lowest filling of the orbitals (10 atoms, 3×3×3 k-mesh, spin-polarised, light settings): 2.5 min on 4 vCPUs (Intel Xeon).", "Together these used 53 vCPU-hours."]}}